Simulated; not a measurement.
{"formula": "La2Cu4GaGe3", "space_group": "P-4m2", "property": "electric field gradients and quadrupole couplings", "method": {"name": "r²SCAN", "program": "dft", "known_error": "In our tests on 74 crystals, 83 quadrupole couplings of various elements lay typically 10% from the measured ones, and within 25% four times in five, though small ones can be far off."}, "notes": ["The gradients are for atoms at rest. Vzz is the tensor's principal value of largest size. A coupling is the size of eQVzz/h, for the isotope's tabulated quadrupole moment Q (Stone, IAEA, INDC(NDS)-0833, 2021). A site's number counts its element's sites in the structure's order."], "caution": "Some of these results are doubtful; see the notes after them.", "values": {"sites": {"La": {"Vzz_1e21_V_per_m2": 5.63, "asymmetry": 0.58, "isotope": "139La", "quadrupole_coupling_size_MHz": 28.1, "highest_NQR_line_MHz": 5.8}, "Cu1": {"Vzz_1e21_V_per_m2": -0.84, "asymmetry": 0.0, "Vzz_axis": "along c", "isotope": "63Cu", "quadrupole_coupling_size_MHz": 4.48, "highest_NQR_line_MHz": 2.24}, "Cu2": {"Vzz_1e21_V_per_m2": -0.79, "asymmetry": 0.0, "Vzz_axis": "along c", "isotope": "63Cu", "quadrupole_coupling_size_MHz": 4.21, "highest_NQR_line_MHz": 2.11}, "Cu3": {"Vzz_1e21_V_per_m2": -0.35, "asymmetry": 0.57, "Vzz_axis": "along c (towards a neighbouring Ge)", "isotope": "63Cu", "quadrupole_coupling_size_MHz": 1.87, "highest_NQR_line_MHz": 0.984}, "Ga": {"Vzz_1e21_V_per_m2": -8.8, "asymmetry": 0.0, "isotope": "69Ga", "quadrupole_coupling_size_MHz": 36.4, "highest_NQR_line_MHz": 18.2}, "Ge1": {"Vzz_1e21_V_per_m2": -10.9, "asymmetry": 0.0, "isotope": "73Ge", "quadrupole_coupling_size_MHz": 51.6, "highest_NQR_line_MHz": 8.6}, "Ge2": {"Vzz_1e21_V_per_m2": 2.77, "asymmetry": 0.07, "isotope": "73Ge", "quadrupole_coupling_size_MHz": 13.1, "highest_NQR_line_MHz": 2.18}}}, "structure": {"cell": {"a": 4.223, "c": 10.114}, "sites": [["La", "2g", 0, 0.5, 0.245], ["Cu", "1a", 0, 0, 0], ["Cu", "1b", 0.5, 0.5, 0], ["Cu", "2g", 0, 0.5, 0.6297], ["Ga", "1c", 0.5, 0.5, 0.5], ["Ge", "1d", 0, 0, 0.5], ["Ge", "2g", 0, 0.5, 0.8714]], "relaxed_in": "r²SCAN", "starting_structure": "a calculated one from the Alexandria database"}, "ground_state": {"method": "r²SCAN", "program": "dft", "energy_above_hull_meV_per_atom": 13, "magnetic_order": "none"}, "notes_on_the_results": {"notes": ["At Cu3, a coarser mesh of k-points changes the gradient by 12%.", "By Löwdin's projections, Cu1's d orbitals hold 9.69 electrons, and dxy + dx²−y² − (dxz + dyz)/2 − dz² is +0.02, with z along the axis of Vzz; Cu2's d orbitals hold 9.69 electrons, and dxy + dx²−y² − (dxz + dyz)/2 − dz² is +0.02, with z along the axis of Vzz; Cu3's d orbitals hold 9.67 electrons, and dxy + dx²−y² − (dxz + dyz)/2 − dz² is −0.01, with z along the axis of Vzz. These counts move charge from anions to cations, so they compare only between sites with like neighbours, and to about 0.03 electron. A positive imbalance makes Vzz more positive, but uneven p orbitals, which aren't counted, often outweigh it.", "At La, Ga, Ge1 and Ge2, a coarser mesh of k-points may change the gradient by up to a quarter, or by 0.04 × 10²¹ V/m² where it is small."]}, "run_times": {"this_property": ["r²SCAN single point with electric field gradients (10 atoms, 2,250 k-points): 35 s on 16 vCPUs (AMD EPYC).", "r²SCAN single point with electric field gradients (10 atoms, 1,024 k-points): 77 s on 4 vCPUs (AMD EPYC).", "r²SCAN single point (10 atoms, 486 k-points): 68 s on 4 vCPUs (AMD EPYC).", "Together these used 19 vCPU-minutes."]}}